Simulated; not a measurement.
{"material": "amorphous SiO₂/largely crystalline HfO₂ with an oxide layer of 50% Na and 50% Ti", "family": "dipole layers between amorphous silica and largely crystalline hafnia", "design": {"dopant": "Ti", "codopant": "Na", "share": 50}, "added_cations_1e14_per_cm2": {"Na": 3.63, "Ti": 3.63}, "method": "Learned potentials made this structure. NEP89 quenched the two films, and PET-MAD relaxed them, and then, with every mass set to 25 u, melted the middle of the stack at 5000 K, held it at 3200 K for 4.5 ps, cooled it to 1400 K in 9 ps and then to 100 K, and relaxed it. r²SCAN at 500 eV (PAW, Γ point, dipole correction) then relaxed it for up to 12 steps, towards 0.12 eV/Å. Atoms tagged 0 stayed where the potentials put them, and those tagged 2 moved as one body. The undoped stacks' and crystalline oxides' values were calculated beforehand in the DFT code, with the same PAW files. A threshold shift is the vacuum step of a blank, which is the same stack with a layer of HfO₂, less this stack's.", "check_against_measurements": "This method missed its check: for six elements, differences between mean shifts were 0.32 V off, where 0.25 was allowed and predicting no change gives 0.44. That supports a large change's direction, and not its size. The other quantities are unchecked. No measured shift was compared for Na. Measured with Ti alone, in other stacks: about +0.25 V for 1 nm of its oxide (Maeng et al., Applied Physics Letters 96, 082905, 2010).", "limits": "There is no silicon channel, gate metal or fixed charge, and the layer was put at the interface by hand. The potentials have no explicit long-range electrostatics. PET-MAD's energies favour large dipoles more than r²SCAN's do, so it probably exaggerates differences between layers. The slab's free faces can set its gap. The melt's height is fixed by an assumed volume for each oxide, which the added thickness mostly repeats.", "note": "This is one small glass. Its step scatters from glass to glass by 0.6 to 1.2 V, depending on the layer, so only the mean of many is a prediction. A state's shares are as the DFT code divides it among the atoms, and another division would give other shares.", "zero_of_the_shifts": "The blank only adds HfO₂ to HfO₂, which should shift nothing, yet its vacuum step lies 0.26 ± 0.05 V from that of the stack with no layer, for an unknown cause. So the zero of these shifts is unsure by about that much, and those from the blank were mostly more negative than the measured ones.", "threshold_shift_of_all_cells_V": {"mean": -0.97, "standard_error": 0.075, "cells": 127, "mean_from_the_stack_with_no_layer": -0.704}, "r2SCAN": {"vacuum_step_hafnia_less_silica_eV": -0.968, "slab_gap_eV": 3.589, "highest_filled_state_shares": {"O": 0.95, "Si": 0.0, "Hf": 0.04, "Na": 0.0, "Ti": 0.0}, "lowest_empty_state_shares": {"O": 0.19, "Si": 0.0, "Hf": 0.04, "Na": 0.0, "Ti": 0.78}, "threshold_shift_V": -0.298, "largest_force_left_eV_per_angstrom": 0.096, "dopants": {"Na": {"effective_coordination_number": 4.85, "oxygen_bond_angstrom": 2.511, "share_of_its_oxygens_on_Si": 0.5, "share_of_its_oxygens_on_Hf": 0.55}, "Ti": {"effective_coordination_number": 4.67, "oxygen_bond_angstrom": 1.88, "share_of_its_oxygens_on_Si": 0.21, "share_of_its_oxygens_on_Hf": 0.79}}, "Si_O_Si_bridges": 46, "oxygens_on_one_Si": 5, "O_O_bonds": 0}, "structure_from_the_learned_potentials": {"cell_angstrom": [10.5, 10.5, 29.0], "elements": "O O Si O O O O O O Si Si O Si Si Si O O O Si O O O Si O O O Si Si O O Si O O O Si O Si O O Si O O O O O Si O Si O Si Si O O Si Si Si O O O O O Si O O O O Si Si O O O O Hf O O Hf Hf O O Hf O O O Hf O O O O O O O O O Hf O O O Hf Hf O O Hf O Hf O O Hf O Hf O Hf O O O Hf O Hf Hf O O O O O Hf Hf O Hf Hf Hf Hf O O O O O O Hf O O O O Hf O O O O O O Na O O O O Ti O Ti Na Na Ti Na Ti O", "tags": "011110111000001011111011111000010110111000100010011000110110111011010101211221211111222112112222112221111222212121111222221121121111112211222222111111111111111111", "positions_angstrom": [[4.499, 5.243, 8.279], [1.928, 2.839, 10.053], [7.339, 3.409, 12.426], [8.406, 6.589, 14.225], [1.78, 7.711, 11.168], [5.368, 9.921, 8.109], [8.788, 6.349, 11.313], [8.656, 0.274, 10.015], [7.921, 8.124, 9.674], [0.792, 3.009, 8.93], [7.914, 2.068, 6.656], [8.447, 5.785, 8.789], [2.76, 0.124, 5.915], [0.438, 2.083, 6.145], [7.802, 6.514, 10.056], [2.792, 8.955, 5.502], [1.978, 3.517, 12.654], [6.287, 5.847, 10.258], [0.829, 3.634, 13.863], [10.467, 6.905, 12.988], [10.064, 8.942, 11.203], [0.823, 3.657, 5.76], [3.272, 8.227, 10.859], [5.858, 1.13, 10.134], [7.576, 9.217, 11.874], [7.873, 2.744, 11.031], [9.307, 1.577, 13.432], [3.788, 9.513, 8.303], [1.086, 4.467, 8.211], [6.609, 2.054, 5.65], [2.963, 7.455, 6.333], [4.068, 6.959, 10.29], [4.731, 3.863, 6.025], [5.776, 3.052, 12.264], [4.692, 5.545, 9.873], [4.02, 1.155, 5.497], [2.884, 3.2, 11.31], [1.265, 9.128, 13.312], [3.984, 8.717, 12.224], [8.201, 5.135, 7.332], [9.337, 1.757, 5.902], [6.716, 5.608, 6.763], [9.872, 1.406, 11.936], [8.079, 3.522, 7.36], [2.84, 0.066, 7.534], [6.01, 0.874, 8.525], [7.569, 4.934, 12.738], [5.057, 2.26, 6.183], [9.622, 5.495, 6.562], [9.06, 1.755, 10.575], [5.348, 1.599, 11.63], [3.342, 8.028, 7.81], [1.396, 0.926, 5.455], [5.08, 5.308, 6.75], [0.577, 8.141, 12.18], [9.092, 5.836, 12.89], [7.493, 1.018, 7.846], [8.529, 0.191, 13.913], [3.744, 1.831, 11.58], [1.676, 6.366, 6.349], [3.903, 4.417, 10.783], [7.156, 10.013, 13.184], [9.881, 2.753, 9.639], [4.261, 6.503, 5.952], [3.391, 9.496, 9.865], [10.069, 4.501, 13.267], [0.707, 5.04, 6.699], [8.599, 9.258, 10.634], [0.707, 1.94, 7.727], [0.117, 2.108, 14.234], [5.08, 1.998, 7.796], [6.023, 0.58, 12.726], [9.072, 4.737, 22.006], [0.262, 10.18, 17.909], [9.118, 7.369, 19.586], [3.82, 2.15, 23.112], [7.32, 2.151, 23.114], [6.89, 7.837, 18.527], [5.569, 6.099, 23.486], [2.009, 8.985, 18.316], [1.988, 10.34, 19.897], [5.287, 9.363, 16.511], [2.065, 7.457, 19.662], [9.091, 8.859, 18.23], [0.316, 8.874, 21.73], [9.073, 3.295, 23.536], [3.82, 8.873, 21.727], [5.413, 2.1, 16.345], [5.693, 2.307, 19.46], [3.824, 6.151, 21.528], [5.955, 6.669, 15.892], [3.227, 5.909, 17.308], [7.314, 8.872, 21.728], [9.065, 9.986, 22.013], [7.318, 6.153, 21.528], [9.066, 0.851, 23.486], [3.796, 3.397, 18.164], [0.368, 6.248, 19.34], [5.568, 9.989, 22.016], [7.324, 3.623, 21.72], [2.069, 3.292, 23.529], [0.28, 1.118, 19.363], [5.76, 10.217, 19.916], [5.836, 3.437, 17.804], [9.103, 4.89, 19.873], [0.32, 6.153, 21.526], [5.573, 4.739, 22.005], [5.569, 0.854, 23.492], [0.317, 7.396, 23.116], [9.067, 10.229, 19.888], [3.818, 7.397, 23.116], [0.403, 7.706, 17.846], [9.064, 8.541, 23.54], [5.518, 5.259, 19.688], [1.792, 3.471, 17.288], [2.03, 4.964, 19.866], [7.418, 6.133, 19.407], [0.318, 2.15, 23.11], [2.068, 6.097, 23.482], [3.822, 3.621, 21.718], [2.068, 0.85, 23.483], [0.316, 0.902, 21.527], [7.423, 10.255, 17.913], [7.427, 1.087, 19.427], [7.315, 7.397, 23.117], [0.152, 4.858, 17.832], [4.149, 7.46, 16.35], [2.068, 9.984, 22.011], [4.019, 0.661, 16.188], [3.598, 6.091, 19.307], [4.212, 8.001, 18.492], [9.124, 2.323, 19.777], [10.449, 2.415, 17.622], [2.634, 9.026, 16.38], [3.826, 0.902, 21.529], [2.068, 8.54, 23.539], [3.678, 1.624, 19.523], [8.642, 8.317, 16.358], [7.316, 0.903, 21.53], [0.32, 3.622, 21.716], [5.565, 8.544, 23.545], [2.072, 4.736, 22.005], [9.069, 6.099, 23.484], [5.571, 3.297, 23.531], [6.619, 8.915, 14.21], [1.377, 4.147, 15.295], [3.641, 0.076, 14.33], [3.554, 7.375, 14.461], [5.46, 6.75, 12.922], [3.874, 0.202, 18.189], [7.67, 2.401, 17.78], [8.057, 2.58, 13.638], [7.493, 4.817, 17.872], [5.706, 9.242, 18.322], [2.386, 1.774, 16.41], [3.046, 8.996, 13.788], [0.306, 6.508, 15.673], [0.788, 0.327, 15.661], [7.397, 7.605, 15.295], [7.41, 0.992, 15.978], [9.131, 3.586, 18.356], [1.853, 2.373, 19.278]]}, "structure_after_r2SCAN": {"cell_angstrom": [10.5, 10.5, 29.0], "elements": "O O Si O O O O O O Si Si O Si Si Si O O O Si O O O Si O O O Si Si O O Si O O O Si O Si O O Si O O O O O Si O Si O Si Si O O Si Si Si O O O O O Si O O O O Si Si O O O O Hf O O Hf Hf O O Hf O O O Hf O O O O O O O O O Hf O O O Hf Hf O O Hf O Hf O O Hf O Hf O Hf O O O Hf O Hf Hf O O O O O Hf Hf O Hf Hf Hf Hf O O O O O O Hf O O O O Hf O O O O O O Na O O O O Ti O Ti Na Na Ti Na Ti O", "tags": "011110111000001011111011111000010110111000100010011000110110111011010101211221211111222112112222112221111222212121111222221121121111112211222222111111111111111111", "positions_angstrom": [[4.499, 5.243, 8.279], [1.931, 2.836, 10.048], [7.345, 3.443, 12.43], [8.452, 6.572, 14.285], [1.804, 7.697, 11.176], [5.368, 9.921, 8.109], [8.776, 6.366, 11.311], [8.671, 0.299, 9.998], [7.911, 8.141, 9.668], [0.792, 3.009, 8.93], [7.914, 2.068, 6.656], [8.447, 5.785, 8.789], [2.76, 0.124, 5.915], [0.438, 2.083, 6.145], [7.801, 6.529, 10.049], [2.792, 8.955, 5.502], [2.003, 3.558, 12.641], [6.296, 5.845, 10.236], [0.84, 3.708, 13.831], [10.444, 6.974, 12.978], [10.104, 8.95, 11.117], [0.823, 3.657, 5.76], [3.285, 8.239, 10.863], [5.869, 1.143, 10.131], [7.641, 9.258, 11.873], [7.885, 2.765, 11.043], [9.329, 1.622, 13.425], [3.788, 9.513, 8.303], [1.086, 4.467, 8.211], [6.609, 2.054, 5.65], [2.963, 7.455, 6.333], [4.092, 6.978, 10.296], [4.731, 3.863, 6.025], [5.788, 3.064, 12.273], [4.703, 5.558, 9.871], [4.02, 1.155, 5.497], [2.893, 3.213, 11.297], [1.26, 9.206, 13.247], [3.988, 8.766, 12.218], [8.201, 5.135, 7.332], [9.337, 1.757, 5.902], [6.716, 5.608, 6.763], [9.883, 1.43, 11.931], [8.079, 3.522, 7.36], [2.84, 0.066, 7.534], [6.01, 0.874, 8.525], [7.558, 4.97, 12.754], [5.057, 2.26, 6.183], [9.622, 5.495, 6.562], [9.069, 1.774, 10.573], [5.361, 1.614, 11.63], [3.342, 8.028, 7.81], [1.396, 0.926, 5.455], [5.08, 5.308, 6.75], [0.587, 8.176, 12.147], [9.092, 5.872, 12.886], [7.493, 1.018, 7.846], [8.55, 0.237, 13.911], [3.758, 1.848, 11.57], [1.676, 6.366, 6.349], [3.909, 4.43, 10.774], [7.195, 10.039, 13.178], [9.877, 2.773, 9.632], [4.261, 6.503, 5.952], [3.381, 9.502, 9.857], [10.083, 4.539, 13.192], [0.707, 5.04, 6.699], [8.621, 9.276, 10.604], [0.707, 1.94, 7.727], [0.136, 2.182, 14.216], [5.08, 1.998, 7.796], [6.052, 0.593, 12.714], [9.102, 4.988, 21.965], [0.288, 10.39, 17.872], [9.14, 7.584, 19.533], [3.85, 2.401, 23.07], [7.35, 2.402, 23.072], [6.887, 8.054, 18.527], [5.599, 6.35, 23.445], [2.04, 9.198, 18.295], [2.021, 10.572, 19.852], [5.306, 9.548, 16.462], [2.086, 7.691, 19.647], [9.119, 9.068, 18.19], [0.346, 9.125, 21.689], [9.103, 3.546, 23.494], [3.85, 9.124, 21.686], [5.436, 2.273, 16.298], [5.728, 2.539, 19.402], [3.854, 6.402, 21.486], [5.938, 6.788, 15.886], [3.245, 6.115, 17.294], [7.344, 9.123, 21.687], [9.095, 10.237, 21.972], [7.348, 6.404, 21.486], [9.096, 1.102, 23.444], [3.833, 3.594, 18.1], [0.401, 6.464, 19.297], [5.598, 10.24, 21.975], [7.355, 3.874, 21.678], [2.099, 3.544, 23.488], [0.311, 1.34, 19.322], [5.781, 10.462, 19.873], [5.864, 3.647, 17.735], [9.133, 5.117, 19.823], [0.351, 6.405, 21.485], [5.603, 4.99, 21.963], [5.599, 1.105, 23.451], [0.347, 7.647, 23.075], [9.094, 10.458, 19.839], [3.849, 7.648, 23.075], [0.436, 7.912, 17.812], [9.094, 8.792, 23.499], [5.544, 5.484, 19.668], [1.826, 3.652, 17.266], [2.069, 5.196, 19.825], [7.438, 6.35, 19.364], [0.349, 2.401, 23.069], [2.098, 6.348, 23.441], [3.853, 3.872, 21.676], [2.098, 1.102, 23.442], [0.346, 1.153, 21.485], [7.441, 10.471, 17.862], [7.45, 1.312, 19.382], [7.345, 7.648, 23.076], [0.193, 5.064, 17.791], [4.161, 7.65, 16.333], [2.098, 10.236, 21.97], [4.034, 0.839, 16.129], [3.637, 6.335, 19.289], [4.237, 8.21, 18.469], [9.149, 2.551, 19.741], [10.476, 2.61, 17.595], [2.665, 9.235, 16.358], [3.856, 1.153, 21.488], [2.098, 8.791, 23.498], [3.731, 1.839, 19.47], [8.636, 8.422, 16.355], [7.346, 1.154, 21.488], [0.351, 3.874, 21.674], [5.596, 8.795, 23.504], [2.102, 4.988, 21.963], [9.099, 6.35, 23.443], [5.601, 3.548, 23.49], [6.652, 8.919, 14.179], [1.37, 4.276, 15.246], [3.626, 0.225, 14.278], [3.542, 7.517, 14.466], [5.322, 6.736, 13.075], [3.922, 0.41, 18.141], [7.701, 2.617, 17.736], [8.078, 2.624, 13.641], [7.511, 5.043, 17.827], [5.729, 9.472, 18.274], [2.415, 1.947, 16.392], [3.037, 9.13, 13.759], [0.224, 6.573, 15.705], [0.838, 0.475, 15.659], [7.429, 7.649, 15.293], [7.443, 1.217, 15.934], [9.159, 3.8, 18.319], [1.895, 2.587, 19.233]]}, "run_times": ["melt and quench of 2 cells with the learned potential PET-MAD, 64 runs (162 atoms): 1,758 to 5,861 s each on 4 vCPUs (AMD EPYC, Intel Xeon).", "r²SCAN relaxation, 127 runs (162 atoms): 90 to 885 s each on 16 vCPUs (AMD EPYC, Intel Xeon).", "HSE06 single point, 4 runs (162 atoms): 445 to 780 s each on 16 vCPUs (AMD EPYC, Intel Xeon)."]}